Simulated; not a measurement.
{"formula": "TlSr2RuO6", "space_group": "C2/m", "property": "altermagnetism and spin splitting", "method": {"name": "r²SCAN", "program": "dft", "known_error": "Its classing of a given order agreed with a second analysis for all 137 antiferromagnets in our tests, so it is as sure as the calculated order and structure."}, "notes": ["These values belong to the calculated collinear order, which may well not be the real one, and another order would have others.", "The values leave out spin–orbit coupling.", "The remaining notes are on the crystal's structure and ground state.", "The magnetic orders were compared without spin–orbit coupling, which is strong on Ru, and can change which is lowest.", "r²SCAN can choose the wrong magnetic order, or give one to a crystal that really has none."], "caution": "The crystal's structure or ground state is in some doubt; see the notes after the results.", "structure": {"cell": {"a": 9.894, "b": 5.728, "c": 5.855, "beta": 124.71}, "sites": [["Tl", "2a", 0, 0, 0], ["Sr", "4i", 0.2465, 0, 0.7347], ["Ru", "2d", 0, 0.5, 0.5], ["O", "4i", 0.2701, 0, 0.1796], ["O", "8j", 0.0526, 0.2622, 0.3228]], "relaxed_in": "r²SCAN", "starting_structure": "a calculated one, made by putting other elements into a structure from the Materials Project or the Crystallography Open Database and relaxing it with the learned potential PET-OMat"}, "values": {"is_altermagnet": false, "largest_spin_moment_within_a_sphere_μB": 1.59}, "ground_state": {"method": "r²SCAN", "program": "dft", "energy_above_hull_meV_per_atom": 16, "magnetic_order": "antiferromagnetic"}, "notes_on_the_results": {"notes": ["In the calculated order, spins are opposed in 2/3 of the Ru–Ru pairs at 5.72 Å and in half at 5.83 Å. The real crystal's pattern can be another.", "It isn't an altermagnet, since a translation takes one spin's atoms to the other's, which makes the two spins' bands the same at every k-point. None of the orders that were searched is one.", "The remaining notes are on the crystal's structure and ground state.", "In its magnetic order, a distortion shifts atoms by up to 0.01 Å, which is averaged out in the structure that is given.", "Without a U, the gap in r²SCAN of a compound with moments on an open d shell can be several times too narrow."]}}